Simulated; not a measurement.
{"formula": "NiRhIO6", "space_group": "P-31c", "property": "refractive index and optical absorption", "method": {"name": "r²SCAN by independent particles, moved to HSE06's gap, without excitons, local fields, phonons or spin–orbit coupling", "program": "dft", "known_error": "We have no test on magnets, and in our tests on 54 other crystals with direct gaps over 1.2 eV, it missed the refractive index measured below the gap by 3% on average."}, "notes": ["The onsets share the error of HSE06's gap. In our tests on 44 magnetic insulators of 3d metals, HSE06 missed the measured gap, mostly an edge of absorption, by 0.7 eV on average, and was usually too wide.", "Coordinates of k are in the reciprocal axes of the conventional cell.", "The remaining notes are on the crystal's structure and ground state.", "r²SCAN can choose the wrong magnetic order, or give one to a crystal that really has none."], "caution": "Some of these results are doubtful; see the notes after them.", "structure": {"cell": {"a": 5.083, "c": 8.747}, "sites": [["Ni", "2b", 0, 0, 0], ["Rh", "2c", "1/3", "2/3", 0.25], ["I", "2d", "2/3", "1/3", 0.25], ["O", "12i", 0.0142, 0.3554, 0.6297]], "relaxed_in": "r²SCAN", "starting_structure": "a calculated one from the Alexandria database"}, "values": {"refractive_index_at_long_wavelengths": 2.35, "electronic_permittivity": 5.51, "refractive_index_at_589_nm": 2.47, "refractive_index_at_589_nm_by_polarisation": {"across c": 2.57, "along c": 2.25}, "birefringence_at_long_wavelengths": 0.266, "birefringence_at_589_nm": 0.324, "abbe_number": 12, "onset_of_direct_absorption_at_1_per_μm_eV": 3.02, "onset_above_band_gap_eV": 0.4, "onset_of_direct_absorption_at_10_per_μm_eV": 3.34, "direct_absorption_at_589_nm_per_μm": 0, "efficiency_of_an_ideal_solar_cell_0.5_μm_thick_by_direct_absorption_percent": 3.7}, "ground_state": {"method": "r²SCAN", "program": "dft", "energy_above_hull_meV_per_atom": 71, "magnetic_order": "antiferromagnetic"}, "notes_on_the_results": {"notes": ["Every transition is moved up by 1.60 eV, which makes the least direct gap 3.02 eV, as in HSE06. The band gap in HSE06 is 2.62 eV, and without phonons nothing is absorbed between the two.", "The transition across r²SCAN's least direct gap, at a point near k = (0.53, −0.1, 0.32), is weak: its Kane energy 2|p|²/m is 0.06 eV, as a mean over polarisations (0.09 across c and 0.00 along c). No transition at that point up to 3.0 eV higher has a mean Kane energy of 1 eV.", "Some polarisation reaches 1 per μm at 3.02 eV, and at 3.18 eV all of them do, a spread of 0.16 eV. By axis, it is first reached at 3.02 eV across c and 3.18 eV along c.", "Up to 10 eV, the mean ε₂, smoothed by 0.1 eV, has peaks of 3.2 at 3.9 eV, 5.1 at 4.7 eV, 5.1 at 6.7 eV and 7.1 at 8.1 eV.", "Sunlight (AM1.5G) offers 4.8 mA/cm² above the band gap of 2.62 eV, of which a film 500 nm thick on a mirror, with no reflection at its front, absorbs 1.7 by direct transitions. With only the radiative loss of a perfect absorber with that gap, a film's efficiency would be 3.7%. With so indirect a gap a real film also absorbs with a phonon's help, as silicon does, and could be far more efficient. That is as uncertain as the absorption near the edge.", "The shift exceeds the gap that it corrects, so the strength of the absorption near the edge is uncertain. Where that absorption is strong, the index is uncertain too, even at long wavelengths. In a magnet one shift for all transitions is crude, and those within an ion's own shell, which colour many such crystals, are missing. If p, d or f levels of I form a band edge, spin–orbit coupling mixes them, which can brighten a weak or forbidden transition, though not one that parity forbids, and can shrink the spread between polarisations.", "The remaining notes are on the crystal's structure and ground state.", "Without a U, the gap in r²SCAN of a compound with moments on an open d shell can be several times too narrow."]}, "run_times": {"this_property": ["HSE06 single point with band energies (18 atoms, 48 k-points, bands at 5 k-points, spin-polarised): 65 s on 16 vCPUs (Intel Xeon).", "r²SCAN single point with independent-particle optics (18 atoms, 320 k-points, 155 bands, k·p interpolation between the k-points, spin-polarised): 85 s on 16 vCPUs (Intel Xeon).", "r²SCAN single point with independent-particle optics (18 atoms, 320 k-points, 1 k-point for the optics, 43 empty bands, spin-polarised): 47 s on 16 vCPUs (Intel Xeon).", "Together these used 53 vCPU-minutes."]}}